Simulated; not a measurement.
{"formula": "BaAu2GeSeS3", "space_group": "P1", "property": "piezoelectric response", "method": {"name": "r²SCAN+rVV10, from the Berry phases and stresses of strained cells, the Born charges and the vibrations at Γ, at 0 K, with the response to a field in r²SCAN", "program": "dft", "known_error": "In our tests of r²SCAN on three crystals like wurtzite, d₃₃ was 2 to 20% from the measured one, and a soft crystal's coefficients, or those whose electrons' and atoms' parts largely cancel, can be much further off."}, "notes": ["The coefficients are the independent ones of one domain, in Voigt's notation, with x along a and y in the plane of a and b. e is for a held strain, and d for a free crystal. Both change sign in the inverted crystal.", "The values leave out spin–orbit coupling."], "caution": "The crystal's structure or ground state is in some doubt; see the notes after the results.", "values": {"largest_longitudinal_e_C_per_m2": 0.12, "largest_longitudinal_d_pC_per_N": 5.9, "largest_shear_d_pC_per_N": null, "size_of_hydrostatic_d_pC_per_N": 1.3, "largest_longitudinal_g_mV_m_per_N": 51.2, "largest_thickness_coupling_k2_percent": 0.3, "largest_shear_thickness_coupling_k2_percent": 1.6, "largest_clamped_film_e31f_C_per_m2": 0.3, "largest_harvesting_figure_GPa": 0.76, "e_C_per_m2": {"e11": -0.01, "e12": -0.08, "e13": 0.1, "e14": -0.04, "e15": 0.01, "e16": 0.04, "e21": -0.06, "e22": 0.08, "e23": 0.02, "e24": 0.02, "e25": -0.09, "e26": 0.1, "e31": -0.05, "e32": 0.04, "e33": 0.01, "e34": 0.0, "e35": -0.16, "e36": 0.0}, "d_pC_per_N": null}, "structure": {"cell": {"a": 6.446, "b": 6.433, "c": 6.47, "alpha": 77.91, "beta": 59.81, "gamma": 61.16}, "sites": [["Ba", "1a", 0, 0, 0], ["Au", "1a", 0.4932, 0.3255, 0.6812], ["Au", "1a", 0.5015, 0.6955, 0.3339], ["Ge", "1a", 0.9923, 0.502, 0.512], ["Se", "1a", 0.3791, 0.4968, 0.1607], ["S", "1a", 0.0283, 0.5038, 0.8389], ["S", "1a", 0.6373, 0.8373, 0.5223], ["S", "1a", 0.9596, 0.1734, 0.5017]], "relaxed_in": "r²SCAN+rVV10", "starting_structure": "a calculated one from the Open Quantum Materials Database"}, "ground_state": {"method": "r²SCAN+rVV10", "program": "dft", "energy_above_hull_meV_per_atom": 32, "magnetic_order": "none"}, "notes_on_the_results": {"notes": ["Elastic constants, with the atoms free and no field: C₁₁ = 86.7, C₁₂ = 29.6, C₁₃ = 28.2, C₂₂ = 43.5, C₂₃ = 29.9, C₃₃ = 39.5, C₄₄ = 9.0, C₅₅ = 15.6 and C₆₆ = 15.0 GPa, among others.", "The longitudinal e is largest in size along (x, y, z) = (−0.50, 0.43, 0.75), at +0.12 C/m². Of that, +0.08 comes from the electrons with the atoms held, and +0.04 from the atoms' shifts.", "A plate's most nearly longitudinal thickness vibration has a coupling k² of up to 0.3%, with the plate's normal along (x, y, z) = (−0.35, 0.33, 0.88). Along it, the static permittivity with the cell held is 13.0, and the stiffness against stretching is 46 GPa. A shear thickness vibration's k² is up to 1.6%, with the normal along (x, y, z) = (−0.44, 0.90, 0.00). Its motion is along (x, y, z) = (0.40, 0.28, 0.87), with an e of 0.11 C/m² in size and a stiffness at zero field of 8.4 GPa. The static permittivity along that normal is 11.0.", "In a film that its substrate holds in the plane, the transverse coefficient e₃₁,f, which is the charge on its faces for a stretch in the plane, is up to 0.30 C/m² in size, with the film's normal along (x, y, z) = (−0.24, 0.73, 0.64). With that normal, e₃₁,f is −0.30 C/m² for a stretch along (x, y, z) = (0.79, −0.23, 0.57), against +0.08 for one across that. Of the −0.30, −0.12 comes from the electrons with the atoms held, and −0.18 from the atoms' shifts, to which the vibration at 38 cm⁻¹ (56% Ba and 27% Au, by kinetic energy) gives −0.21. The harvesting figure e₃₁,f²/ε is up to 0.76 GPa, with the normal along (x, y, z) = (−0.23, 0.76, 0.61), where the film's relative permittivity is 13.2.", "The strain coefficients d are too unsure to count one by one, since together they would change by more than a quarter with C₁₁, C₂₂, … C₆₆ each 1 GPa stiffer and the vibrations stiffer by their likely error. Most of that change comes from the vibrations, the lowest of which is at 34 cm⁻¹. So stiffened, the largest shear coefficient would be 12.4 pC/N. The largest longitudinal d is less sensitive, and is 5.9 pC/N in size, with the field along (x, y, z) = (−0.23, 0.85, 0.47). A plate's largest voltage coefficient g is less sensitive, and is 51.2 mV m/N in size, with the field along (x, y, z) = (−0.22, 0.89, 0.40). The hydrostatic coefficient, which is the polarisation that an equal pressure on all sides gives, is less sensitive, and is 1.3 pC/N in size.", "Those oversensitive figures came out as follows: the largest shear coefficient 16.6 pC/N.", "The remaining notes are on the crystal's structure and ground state.", "At its size, the gap in r²SCAN+rVV10 is typically 20 to 40% too narrow, by our tests, and can be under half the real one."]}, "run_times": {"this_property": ["r²SCAN+rVV10 finite-difference Γ-point phonons with their ground state (8 atoms, 5×5×5 k-mesh): 3.3 min on 16 vCPUs (AMD EPYC).", "r²SCAN DFPT permittivity and Born charges with their ground state (8 atoms, 5×5×5 k-mesh, further k-points of its own for the field's response): 58 s on 16 vCPUs (AMD EPYC).", "r²SCAN+rVV10 single point with Berry-phase polarisation, 13 runs (8 atoms, 5×5×5 k-mesh): 24 to 29 s each on 4 vCPUs (AMD EPYC), summing to 5.7 min.", "Together these used 92 vCPU-minutes."]}}